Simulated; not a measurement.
{"formula": "Sm2Te5", "space_group": "Cmcm", "property": "plasma frequency and Fermi velocity", "method": {"name": "r²SCAN+rVV10", "program": "Our DFT code and BoltzTraP2 26.3.1", "known_error": "In our tests on 28 metals, its plasma frequencies missed the measured ones by 13% in the median and were mostly too high, most of all in the magnets Fe and FeSn, at 1.7 and 2.6 times the measured."}, "notes": ["BoltzTraP2 interpolated the bands from 4387 irreducible k-points. The sums over the Fermi surface are at 300 K, without spin–orbit coupling. The plasma frequency is Drude's, unscreened. All electrons are taken to have one mean free path λ, which isn't calculated. Correlations that make electrons heavier are left out.", "The remaining notes are on the crystal's structure and ground state.", "Sm is calculated as trivalent, with its 4f electrons held in the core, so their moment and levels are left out. Its PAW file is pslibrary's, regenerated with an added f projector that was set by agreement with VASP.", "The ground state's values with spin–orbit coupling are our DFT code's without it, plus the changes that VASP finds in r²SCAN, since our DFT code can't add it with our PAW files that hold 4f electrons in the core."], "caution": "Some of these results are doubtful; see the notes after them.", "structure": {"cell": {"a": 4.41, "b": 44.126, "c": 4.364}, "sites": [["Sm", "4c", 0, 0.0989, 0.25], ["Sm", "4c", 0, 0.3069, 0.25], ["Te", "4c", 0, 0.1733, 0.25], ["Te", "4c", 0, 0.3793, 0.25], ["Te", "4c", 0, 0.5426, 0.25], ["Te", "4c", 0, 0.7501, 0.25], ["Te", "4c", 0, 0.9576, 0.25]], "relaxed_in": "r²SCAN+rVV10", "starting_structure": "a calculated one from the Materials Project"}, "values": {"plasma_frequency_eV": 5.53, "rms_fermi_velocity_1e5_m_per_s": 14.7, "resistivity_times_mean_free_path_1e-16_ohm_m2": 23.9, "lowest_plasma_frequency_eV": 0.16, "highest_plasma_frequency_eV": 6.84, "resistivity_times_mean_free_path_along_best_axis_1e-16_ohm_m2": 15.7, "resistivity_times_mean_free_path_along_worst_axis_1e-16_ohm_m2": null}, "ground_state": {"method": "r²SCAN+rVV10", "program": "our DFT code", "energy_above_hull_meV_per_atom": 1, "magnetic_order_without_4f_moments": "none"}, "notes_on_the_results": {"notes": ["The plasma frequency is 6.84 eV along a, 6.72 along c and 0.16 along b, with a root mean square of 5.53. On their own k-mesh, these sums have 0.16 states per eV and atom at the Fermi level.", "The resistivity times λ is 15.7 × 10⁻¹⁶ Ω m² along a, 16.2 along c and 22000 along b, with a harmonic mean of 23.9. A product of over 999 isn't given as a value, since it is only rough, and the k-mesh's noise can make it far too low.", "A plasma frequency under 0.2 eV may be mostly the k-mesh's noise."]}, "run_times": {"this_property": ["Our DFT code, r²SCAN+rVV10 single point with band energies, 15 runs (14 atoms, 108 k-points): from 13 s (bands at 108 k-points) to 2.4 min (bands at 1,097 k-points) on 16 vCPUs (AMD EPYC), summing to 18 min.", "BoltzTraP2, band interpolation and Boltzmann transport, 5 runs (14 atoms, 6 bands): from 8 s (662 irreducible k-points) to 19 s (1,560 irreducible k-points) on 4 vCPUs (AMD EPYC), summing to 63 s.", "BoltzTraP2, band interpolation and Boltzmann transport (14 atoms, 6 bands, 4,387 irreducible k-points): 71 s on 32 vCPUs (AMD EPYC).", "Together these used 5.6 vCPU-hours."]}}